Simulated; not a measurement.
{"formula": "SmIrIn", "space_group": "P-62m", "property": "electric field gradients and quadrupole couplings", "method": {"name": "r²SCAN", "program": "our DFT code", "known_error": "These runs use's own PAW data, which differ from the ground state's."}, "notes": ["The gradients are for atoms at rest. Vzz is the tensor's principal value of largest size. A coupling is the size of eQVzz/h, for the isotope's tabulated quadrupole moment Q (Stone, IAEA, INDC(NDS)-0833, 2021). A site's number counts its element's sites in the structure's order.", "Spin–orbit coupling is left out, which can move the gradients at and beside Ir and In. In our tests it moved some heavy elements' by next to nothing, and Bi's in Bi₂Se₃ by over half.", "In our tests on five metals of lanthanides with 4f in the core, each relaxed in both codes, our DFT code's and VASP's gradients at atoms other than the lanthanide and Pt differed by up to a quarter, and small ones and their asymmetries by more.", "Any hyperfine field from the 4f moments of Sm is left out.", "The remaining notes are on the crystal's structure and ground state.", "Sm is calculated as trivalent, with its 4f electrons held in the core, so their moment and levels are left out. Its PAW file is pslibrary's, regenerated with an added f projector that was set by agreement with VASP.", "The ground state's values with spin–orbit coupling are our DFT code's without it, plus the changes that VASP finds in r²SCAN, since our DFT code can't add it with our PAW files that hold 4f electrons in the core."], "caution": "Some of these results are doubtful; see the notes after them.", "values": {"sites": {"Sm": {"Vzz_1e21_V_per_m2": null}, "Ir1": {"Vzz_1e21_V_per_m2": 15.2, "asymmetry": 0.0, "Vzz_axis": "along c", "isotope": "191Ir", "quadrupole_coupling_size_MHz": 300, "highest_NQR_line_MHz": 150}, "Ir2": {"Vzz_1e21_V_per_m2": 27.2, "asymmetry": 0.0, "Vzz_axis": "along c", "isotope": "191Ir", "quadrupole_coupling_size_MHz": 537, "highest_NQR_line_MHz": 269}, "In": {"Vzz_1e21_V_per_m2": 3.91, "asymmetry": 0.46, "isotope": "115In", "quadrupole_coupling_size_MHz": 73.0, "highest_NQR_line_MHz": 12.0}}}, "structure": {"cell": {"a": 7.523, "c": 4.022}, "sites": [["Sm", "3f", 0.4089, 0, 0], ["Ir", "1a", 0, 0, 0], ["Ir", "2d", "1/3", "2/3", 0.5], ["In", "3g", 0.7474, 0, 0.5]], "relaxed_in": "r²SCAN", "starting_structure": "a calculated one from the Materials Project"}, "ground_state": {"method": "r²SCAN", "program": "our DFT code", "energy_above_hull_meV_per_atom": 0, "magnetic_order_without_4f_moments": "none"}, "notes_on_the_results": {"notes": ["In 10²¹ V/m², Vzz comes out as −5.27 (asymmetry 0.33) at Sm. That isn't given as a value, since the 4f electrons are frozen as a round shell, which leaves out their own gradient.", "At Ir1, a coarser mesh of k-points changes the gradient by 5%.", "By Löwdin's projections in our DFT code, Ir1's d orbitals hold 8.21 electrons, and dxy + dx²−y² − (dxz + dyz)/2 − dz² is +0.06, with z along the axis of Vzz; Ir2's d orbitals hold 8.22 electrons, and dxy + dx²−y² − (dxz + dyz)/2 − dz² is −0.04, with z along the axis of Vzz. These counts move charge from anions to cations, so they compare only between sites with like neighbours, and to about 0.03 electron. A positive imbalance makes Vzz more positive, but uneven p orbitals, which aren't counted, often outweigh it.", "The gradient at Ir1 and Ir2 is less sure than the known error says.", "At In, a coarser mesh of k-points may change the gradient by up to a quarter, or by 0.04 × 10²¹ V/m² where it is small."]}, "run_times": {"this_property": ["Our DFT code, r²SCAN single point with electric field gradients (9 atoms, 2,420 k-points): 89 s on 4 vCPUs (Intel Xeon).", "Our DFT code, r²SCAN single point with electric field gradients on a coarser k-mesh as a check (9 atoms, 1,296 k-points): 39 s on 4 vCPUs (Intel Xeon).", "Our DFT code, r²SCAN single point (9 atoms, 588 k-points): 31 s on 4 vCPUs (AMD EPYC).", "Together these used 11 vCPU-minutes."]}}